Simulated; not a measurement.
{"formula": "KTl2Co2F7", "space_group": "C2", "property": "relaxed structure and formation energy", "method": {"name": "r²SCAN+U (U = 2.3 eV on Co)", "program": "our DFT code", "known_error": "On oxides and halides with a U in our tests, it missed measured formation enthalpies by 0.03 eV per atom and volumes by 1% on average. Its competing phases and elements may have used any of our builds. Put on one zero, their energies agreed within 0.13 meV per atom in nine of ten, but about one magnetic run in fifty ended in another state."}, "notes": ["A learned potential took the relaxation's first steps, and DFT finished it. No distortion of lower symmetry was looked for, except any that an order of spins or orbitals brings, so the crystal may be unstable against one.", "The values with spin–orbit coupling rest on a further run, with no atom moved and the spins started along c. All the others leave it out. In our tests on six compounds, our DFT code and VASP differed by 0.01 eV per atom on average in the coupling's effect on the formation energy.", "The hull is built from a list of measured and predicted phases of these elements, in the same method. Most of those were relaxed by a learned potential and then loosely by DFT, which in a few left the potential's cell as it was.", "The energies of the metals with a U, and of O₂, F₂ and Cl₂, each have a shift that is fitted to measured formation enthalpies.", "In our tests on fluorides of Cr and Co, the method favoured the metal's higher valence by about 0.2 eV per metal atom, which bears on the energy above the hull.", "A label such as F1 counts that element's sites, in the structure's order.", "The crystal's structure is within 0.1 Å of space group C2/m.", "The formation energy is relative to bcc K, hcp Tl, Co's fitted energy and F₂'s fitted energy.", "Our list of phases has no other structure of this formula, so none was compared.", "Its gap is called direct or indirect in the zone of the magnetic cell, which is twice as large as the crystal's primitive cell and folds its bands.", "In our tests on five chlorides and bromides, the gap in r²SCAN with a U was up to 1.5 eV too narrow. We have tested no fluoride, whose gap may be several eV too narrow.", "With spin–orbit coupling a gap in r²SCAN+U is usually too narrow, so it needn't be nearer the real one than the gap without.", "r²SCAN+U can choose the wrong magnetic order, or give one to a crystal that really has none.", "With a U, an order of the d orbitals can distort a crystal far more than it really does."], "caution": "Some of these results are doubtful; see the notes after them.", "structure": {"cell": {"a": 22.125, "b": 4.093, "c": 4.092, "beta": 97.4}, "sites": [["K", "2a", 0, 0, 0], ["Tl", "4c", 0.1865, 0.0084, 0.1602], ["Co", "4c", 0.0926, 0.5047, 0.5642], ["F", "2b", 0, 0.5072, 0.5], ["F", "4c", 0.091, 0.0037, 0.5572], ["F", "4c", 0.0908, 0.5021, 0.0609], ["F", "4c", 0.1845, 0.4977, 0.6082]], "relaxed_in": "r²SCAN+U (U = 2.3 eV on Co)", "before_relaxation": {"source": "a calculated one from the Alexandria database", "space_group": "I4/mmm", "cell": {"a": 4.162, "c": 22.377}, "sites": [["K", "2a", 0, 0, 0], ["Tl", "4e", 0, 0, 0.1842], ["Co", "4e", 0, 0, 0.4078], ["F", "2b", 0, 0, 0.5], ["F", "4e", 0, 0, 0.3171], ["F", "8g", 0, 0.5, 0.0905]]}}, "values": {"formation_energy_eV_per_atom": -2.361, "energy_above_hull_meV_per_atom": 0, "band_gap_eV": 3.53, "gap_is_direct": false, "least_direct_gap_eV": 3.54, "density_g_per_cm3": 6.31, "volume_Å3_per_atom": 15.31, "magnetic_order": "antiferromagnetic", "kind_of_order_is_decided_in_this_method": true, "net_moment_μB_per_formula_unit": 0.0, "formation_energy_with_spin_orbit_eV_per_atom": -2.328, "band_gap_with_spin_orbit_eV": 3.33, "dimensions_of_bonding": 3, "is_polar": false, "nearest_neighbours_Å": {"Co–F": 2.02, "Tl–F": 2.72, "K–F": 2.84}, "neighbours": {"K": "12 F at 2.84 to 2.91 Å [KF₁₂ cuboctahedron]", "Tl": "9 F at 2.72 to 3.07 Å", "Co": "6 F at 2.02 to 2.05 Å [CoF₆ octahedron]", "F1": "2 Co at 2.03 Å (179° apart) and 4 K (2 at 2.87 and 2 at 2.91 Å)", "F2 and F3": "2 Co at 2.04 to 2.05 Å (178° apart), 2 Tl at 2.83 to 3.03 Å and 2 K at 2.84 to 2.88 Å", "F4": "1 Co at 2.02 Å and 5 Tl at 2.72 to 3.07 Å"}, "shortest_distances_of_other_pairs_Å": {"Tl–Co": 3.47, "K–Co": 3.52, "Tl–Tl": 3.84}, "lowest_mixture_of_other_formulas": [{"formula": "Tl2CoF4", "space_group": "I4/mmm", "share_of_atoms": 0.583, "formation_energy_eV_per_atom": -2.121, "structure_is_from": "the Materials Project"}, {"formula": "KCoF3", "space_group": "Pm-3m", "share_of_atoms": 0.417, "formation_energy_eV_per_atom": -2.694, "structure_is_from": "the Materials Project"}], "energy_above_that_mixture_meV_per_atom": -1}, "notes_on_the_results": {"notes": ["The crystal's relaxation began in space group I4/mmm with 12 atoms in the primitive cell, and didn't keep that symmetry.", "Through its 9 F, Tl shares faces with 4 Tl and 4 Co, edges with 4 Tl, and corners with 4 Tl and 1 Co. Through its 6 F, Co shares faces with 4 Tl, and corners with 1 Tl and 5 Co (Co–F–Co 178 to 179°). That count leaves out K.", "Occupations of the d shells' natural orbitals, out of 1 for each spin, with U = 2.3 eV on Co: Co, majority 1.00 × 3, 0.99 × 2 and minority 1.00 × 2, 0.09 × 2, 0.03.", "The electrons with a U may settle in several states, and this is the lowest that a search found in this cell. The orbitals with a U have less symmetry than the starting structure, and the atoms were free to follow."]}, "run_times": {"relaxation_and_ground_state": ["The learned potential PET-OMat, first guess at the structure, which DFT may not use (12 atoms): 11 s on 4 vCPUs (AMD EPYC).", "Our DFT code, r²SCAN+U single point (12 atoms, 49 k-points, spin-polarised): 21 s on 4 vCPUs (Intel Xeon).", "Our DFT code, r²SCAN+U search for the lowest filling of the orbitals, 3 runs (spin-polarised, light settings): from 43 s (24 atoms, 9 k-points) to 3.1 min (12 atoms, 20 k-points) on 4 vCPUs, summing to 6.7 min.", "Our DFT code, r²SCAN+U single point, 12 runs: from 7 s (12 atoms, 60 k-points, light settings) to 59 s (12 atoms, 60 k-points, spin-polarised) on 4 vCPUs, summing to 5.0 min.", "Our DFT code, r²SCAN+U single point, 10 runs (24 atoms, spin-polarised, light settings): from 6 s to 22 s (both of those: 30 k-points) on 16 vCPUs, summing to 2.1 min.", "Our DFT code, r²SCAN+U relaxation (12 atoms, 49 k-points, spin-polarised, 9 steps): 55 s on 4 vCPUs (AMD EPYC).", "Our DFT code, r²SCAN+U relaxation, 4 runs (spin-polarised): from 7 s (12 atoms, 60 k-points, 2 steps) to 1.7 min (24 atoms, 120 k-points, 4 steps) on 16 vCPUs, summing to 2.5 min.", "Our DFT code, r²SCAN+U single point with band energies, 3 runs (24 atoms, spin-polarised): from 19 s (24 k-points, bands at 13 k-points) to 74 s (120 k-points, bands at 30 k-points) on 16 vCPUs, summing to 2.3 min.", "Our DFT code, r²SCAN+U+SOC single point with band energies, 2 runs (24 atoms, 24 k-points): 29 s (bands at 13 k-points) and 91 s (with a search for the band edges over many further k-points) on 16 vCPUs.", "Together these used 3.2 vCPU-hours."]}}